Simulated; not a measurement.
{"formula": "KCu4AsS4", "space_group": "P2_1", "property": "point defect", "of": {"defect": "Cu vacancy", "site": ["Cu", "2a", 0.1347, 0.4907, 0.3889]}, "method": {"name": "r²SCAN supercell at one k-point, searched from several starting structures in PBEsol, corrected for its size, and set against HSE06's band edges", "program": "VASP 6.6.1, with our DFT code for the band edges and the permittivity, and pydefect 0.10.1 for the correction"}, "notes": ["The remaining notes are on the crystal's structure and ground state.", "r²SCAN puts Cu's and Ag's filled d levels too high, so such a compound's gap is typically 0.6 to 1.1 eV too narrow, and can close."], "structure": {"cell": {"a": 6.498, "b": 6.388, "c": 9.571, "beta": 102.97}, "sites": [["K", "2a", 0.1749, 0, 0.1363], ["Cu", "2a", 0.1347, 0.4907, 0.3889], ["Cu", "2a", 0.2065, 0.143, 0.5462], ["Cu", "2a", 0.4242, 0.1156, 0.8739], ["Cu", "2a", 0.48, 0.8543, 0.514], ["As", "2a", 0.3014, 0.6392, 0.7474], ["S", "2a", 0.0375, 0.4421, 0.6017], ["S", "2a", 0.1138, 0.9059, 0.8082], ["S", "2a", 0.3438, 0.4379, 0.9481], ["S", "2a", 0.4391, 0.622, 0.341]], "relaxed_in": "r²SCAN", "starting_structure": "a measured one from the Crystallography Open Database"}, "values": {"host_band_gap_eV": 2.25, "stable_charges": [0, -1], "transition_levels": [{"charges": "0/-1", "above_valence_band_eV": 0.13, "below_conduction_band_eV": 2.12, "kind": "shallow acceptor"}], "formation_energy_with_fermi_level_at_valence_band_top_eV": {"0": 1.02, "-1": 1.15}, "formation_energy_with_fermi_level_in_mid_gap_eV": 0.03, "growth_for_these_energies": {"favours_the_defect": "most", "chemical_potentials_from_elements_at_0_K_eV": {"Cu": -0.08}, "in_equilibrium_with": ["the phases into which the crystal would decompose, in its place", "solid KCu₂S₂ from the Materials Project", "solid KCu₃S₂ (structure by analogy)"]}}, "ground_state": {"method": "r²SCAN", "program": "our DFT code", "energy_above_hull_meV_per_atom": 21, "magnetic_order": "none"}, "notes_on_the_results": {"notes": ["Charges from +1 to −1 were calculated, in a supercell of 80 atoms whose images lie 12.1 Å apart. There, at one mean-value k-point, away from Γ, VASP relaxed ten defect structures with PBEsol, and then, with r²SCAN, the best at each charge that the defect held. A relaxation stops, often at its first step in the second functional, once it is predicted to gain under 4 meV more in the first or 8 meV in the second, and that gain is counted. One that runs out of steps may have up to 50 meV left. The size correction (after Kumagai and Oba) uses a static permittivity of 9.0 to 13.6 by axis. Of three sites it is on the one that is lowest at a charge of −1, by 0.03 and 0.25 eV in PBEsol. Its other charges were started only there, and on another site its levels may differ. Of the four sites that Cu has, only three were calculated.", "Aligned by the mean electrostatic potential, HSE06's valence-band top lies 0.67 eV below r²SCAN's, and its conduction-band bottom 0.13 eV above r²SCAN's, whose gap is 1.44 eV with the supercell's settings. Unless it is said below, a deep level stays put while those edges move, so its depth changes by that edge's shift.", "The level (0/−1) is shallow: no deeper state of its hole was found by a search that began in PBEsol, and a hydrogen-like model with a calculated band mass of 1.2 free-electron masses binds it by roughly 0.13 eV.", "At a charge of −1, its 3 nearest S (at first 2.26 to 2.29 Å away) move by under 0.05 Å on average, and its 3 nearest Cu (at first 2.62 to 2.66 Å away) move by up to 0.3 Å inwards.", "These energies put the crystal 21 meV per atom above its competing phases of other formulas, which is within the functional's error, so it is taken as level with them, which narrows the chemical potentials' range or fixes them.", "With the Fermi level less than 1.10 eV below the conduction-band bottom its energy is below zero, so it would form until it had pushed the Fermi level back."], "on_the_method": {"known_error": "This sort of defect wasn't checked systematically, but donors' levels deeper than 0.1 eV were 0.4 eV from measured ones on average, and anion vacancies' 0.6 eV; formation energies were 0.5 eV off for Schottky and Frenkel pairs, nearly all in halides, and a like calculation of neutral oxygen vacancies was 0.8 eV off."}}, "run_times": {"this_property": ["Our DFT code, r²SCAN single point (20 atoms, 24 k-points): 24 s on 4 vCPUs (AMD EPYC).", "Our DFT code, HSE06 single point with band energies (20 atoms, 48 k-points, bands at 4 k-points): 4.7 min on 32 vCPUs (AMD EPYC).", "Our DFT code, r²SCAN single point with band energies (20 atoms, 48 k-points, bands at 4 k-points): 16 s on 4 vCPUs (AMD EPYC).", "Our DFT code, r²SCAN DFPT Γ-point phonons, permittivity and Born charges with their ground state (20 atoms, 60 k-points, further k-points of its own for the field's response): 3.3 min on 16 vCPUs (AMD EPYC).", "pydefect, finite-size charge corrections, 9 runs: 2 to 3 s each on 4 vCPUs, summing to 22 s.", "Its runs, timed or not, include those on the perfect crystal, and any on an element, but not those behind its hull of competing phases."]}}